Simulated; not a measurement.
{"formula": "LuIr3B2", "space_group": "P6/mmm", "property": "surface energy and work function", "of": {"face": "(0 0 0 1)", "terminations": ["LuB2, with 3 Ir at 1.55 Å beneath it as cut", "3 Ir, with LuB2 at 1.55 Å beneath it as cut"]}, "method": {"name": "r²SCAN on a slab", "program": "dft", "known_error": "In our r²SCAN tests, work functions were 0.2 eV too low on average and up to 0.7 (37 faces of 16 crystals), and five elements' mean surface energies within 21% of measurement; compounds' are untested."}, "notes": ["The surface stress is rough: in our test on one face of a metal, it went from 0.8 to 1.9 N/m with the mesh and the thickness.", "The cut breaks 23.6 Ir–B (2.20 Å), 23.6 Lu–Ir (3.12 Å), 11.8 Ir–Ir (3.11 Å) and 3.9 Lu–Lu (3.11 Å) bonds per nm², for the two new faces together.", "The slab's two sides differ, so its energy and stress are their means, and any pair of numbers is in the order of the terminations.", "The slab is bare and stoichiometric. A learned potential (PET-OMat) chose its cut and starting positions, from which r²SCAN relaxed it, with its middle held. A reconstruction may have been missed, and no other thickness was tried.", "The values leave out spin–orbit coupling."], "caution": "Some of these results are doubtful; see the notes after them.", "values": {"mean_surface_energy_J_per_m2": 2.42, "work_function_eV": [3.21, 5.35], "mean_tensile_surface_stress_averaged_over_directions_N_per_m": 2.9, "outer_atoms_move_out_from_slab_middle_A": [{"Lu": 0.13, "B": -0.08}, {"Ir": -0.24}]}, "structure": {"cell": {"a": 5.418, "c": 3.107}, "sites": [["Lu", "1a", 0, 0, 0], ["Ir", "3g", 0.5, 0, 0.5], ["B", "2c", "1/3", "2/3", 0]], "relaxed_in": "r²SCAN", "starting_structure": "a calculated one from the Materials Project", "slab": {"atoms": 30, "thickness_A": 15.5, "surface_cell": {"a": 5.42, "b": 5.42, "gamma": 120.0}}}, "ground_state": {"method": "r²SCAN", "program": "dft", "energy_above_hull_meV_per_atom": 14, "magnetic_order": "none"}, "notes_on_the_results": {"notes": ["Relaxing forms new B–B bonds of 1.80 Å.", "The final run, on a finer mesh than the relaxation's, leaves forces of up to 0.10 eV/Å, so the moves are rough.", "Another cut of this face gives 2.4 J/m².", "Another cut of this face gives 2.34 J/m²."]}, "run_times": {"this_property": ["The learned potential PET-OMat, first guess at the structure, which DFT may not use (6 atoms): 12 s on 4 vCPUs (AMD EPYC).", "The learned potential PET-OMat, screening and relaxations of candidate slabs, 3 runs (at most 112 atoms): from 38 s (1 face) to 4.6 min (11 faces) on 16 vCPUs, summing to 6.3 min.", "r²SCAN relaxation in a fixed cell, 6 runs (cell with vacuum): from 25 s (18 atoms, 84 k-points, 5 steps) to 2.6 min (72 atoms, 20 k-points, 7 steps) on 16 vCPUs (AMD EPYC), summing to 8.8 min.", "r²SCAN single point, 8 runs: from 20 s (12 atoms, 1,260 k-points) to 1.9 min (60 atoms, 60 k-points, cell with vacuum) on 16 vCPUs (AMD EPYC), summing to 8.2 min.", "r²SCAN single point, 3 runs (6 atoms): from 11 s (2,100 k-points) to 47 s (2,520 k-points) on 4 vCPUs (AMD EPYC), summing to 1.8 min.", "Together these used 6.3 vCPU-hours.", "These runs were for 6 cuts of its faces together."]}}